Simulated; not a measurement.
{"formula": "MgFe2PdO6", "space_group": "R3", "property": "electric field gradients and quadrupole couplings", "method": {"name": "r²SCAN+U (U = 2.5 eV on Fe)", "program": "dft", "known_error": "In our tests on 74 crystals, none a known magnet or with a U, 83 quadrupole couplings lay typically 10% from the measured ones, but small ones can be far off, and in four salts with nearly degenerate d orbitals Fe's Mössbauer splittings were mostly 1.6 to 3 times too large."}, "notes": ["The gradients are for atoms at rest. Vzz is the tensor's principal value of largest size. A coupling is the size of eQVzz/h, for the isotope's tabulated quadrupole moment Q (Stone, IAEA, INDC(NDS)-0833, 2021). A site's number counts its element's sites in the structure's order.", "The gradients are those of the magnetic state, whose order, uneven filling of the orbitals or slight distortion can give a site a gradient or an asymmetry that the structure's symmetry forbids. Where it makes a site's atoms differ, the largest is given. An NQR line leaves out the hyperfine field of that order, which would split it.", "The remaining notes are on the crystal's structure and ground state.", "In our tests on oxides, the gap in r²SCAN with a U missed measured ones by 0.5 eV on average, and was about as often too wide as too narrow.", "r²SCAN+U can choose the wrong magnetic order, or give one to a crystal that really has none."], "values": {"sites": {"Mg": {"Vzz_1e21_V_per_m2": 0.48, "asymmetry": 0.0, "Vzz_axis": "along c", "isotope": "25Mg", "quadrupole_coupling_size_MHz": 2.29, "highest_NQR_line_MHz": 0.686}, "Fe1": {"Vzz_1e21_V_per_m2": 1.32, "asymmetry": 0.0}, "Fe2": {"Vzz_1e21_V_per_m2": 3.48, "asymmetry": 0.0}, "Pd": {"Vzz_1e21_V_per_m2": null}, "O1": {"Vzz_1e21_V_per_m2": 10.9, "asymmetry": 0.49, "isotope": "17O", "quadrupole_coupling_size_MHz": 6.73, "highest_NQR_line_MHz": 1.93}, "O2": {"Vzz_1e21_V_per_m2": 11.1, "asymmetry": 0.18, "isotope": "17O", "quadrupole_coupling_size_MHz": 6.89, "highest_NQR_line_MHz": 2.05}}}, "structure": {"cell": {"a": 5.089, "c": 13.796}, "sites": [["Mg", "3a", 0, 0, 0], ["Fe", "3a", 0, 0, 0.2067], ["Fe", "3a", 0, 0, 0.493], ["Pd", "3a", 0, 0, 0.6968], ["O", "9b", 0.03, 0.3561, 0.7712], ["O", "9b", 0.0375, 0.6759, 0.2694]], "relaxed_in": "r²SCAN+U (U = 2.5 eV on Fe)", "starting_structure": "a calculated one, made by putting other elements into a structure from the Materials Project or the Crystallography Open Database and relaxing it with the learned potential PET-OMat"}, "ground_state": {"method": "r²SCAN+U", "program": "dft", "energy_above_hull_meV_per_atom": 34, "magnetic_order": "antiferromagnetic"}, "notes_on_the_results": {"notes": ["In 10²¹ V/m², Vzz comes out as −0.36 (asymmetry 0.00) at Pd. That isn't given as a value, since it's what is left of large parts that cancel, on which our codes have disagreed."]}, "run_times": {"this_property": ["r²SCAN+U single point with electric field gradients (20 atoms, 256 k-points, spin-polarised): 25 s on 16 vCPUs (AMD EPYC)."]}}